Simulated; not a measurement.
{"material": "amorphous Hf₀.₉Ti₀.₁O₂ on monolayer WSe₂", "family": "amorphous insulators on monolayer channels", "design": {"channel": "WSe2", "host": "Hf", "guest": "Ti", "share": 0.1, "nitrogen": 0}, "what": "one periodic stack of amorphous Hf₀.₉Ti₀.₁O₂ and monolayer WSe₂, with two interfaces", "formula": "Hf36Ti4W12H8O84Se24", "method": "A stack is periodic, with one perfect trigonal prismatic sheet of 12 formula units between the two faces of a film of the insulator. The film was melted and quenched alone by the learned potential PET-MAD, with every mass set to 25 u, and four hydrogens on each face, which extra anions balance (two H₂O in an oxide). Restraints kept it within 21 Å, the anions apart, and each hydrogen on an anion near its face. That potential, with D3's dispersion, laid the sheet on the film and set the stack's height. Then r²SCAN+rVV10 relaxed its atoms for up to about eight steps at Γ, and r²SCAN at one other k-point lined up the sheet and the film's middle by the potentials at their atoms. The insulator's edges are medians over 6 cells of the glass alone, which PET-MAD quenched and r²SCAN relaxed. They are from PBE0 with 1/ε∞ of exact exchange, in one snapshot of PET-MAD's zero-point and 300 K vibrations. The sheet is cut from the 2H crystal, as r²SCAN+rVV10 relaxes that. Its edges are the free sheet's in HSE06, each moved as spin–orbit coupling moves r²SCAN's. The code is our DFT code, but for the crystal, the spin–orbit shifts and the glass's ε∞, which are VASP's.", "check_against_measurements": {"summary": "This method failed its check, against 20 barriers for holes by photoemission on MoS₂ and WS₂ of one or more layers. A change of insulator was 1.31 eV off (root mean square), where 0.5 was allowed and predicting no change gives 1.28. The values were 1.0 eV off, and the worst, one each of TiO₂ and ZnO, 2.5 eV. Three changes of channel on silica were 0.95 eV off, against 0.57. Six conduction edges by internal photoemission were from 0.4 eV too low to 1.4 eV too high. These figures are from before hydrogen was tethered to the anions in the melt. The channel's gap, which the barrier for electrons subtracts, is unchecked, as are the density, the permittivity and the bonds.", "properties": {}}, "caveats": ["The barriers rest on the dipoles of the film's faces, which the potential and the assumed amount of hydrogen set, and the standard errors leave that out. The potential feels no long-range field, and nothing keeps a film unpolarised. So a stack's barriers are for the film's middle, between faces whose own can differ by 2 eV. An insulator that is grown on a sheet may meet it quite differently, and its screening of the sheet's gap isn't included.", "A stack has a gap if r²SCAN gives it over 0.3 eV at its one k-point. The others are averaged in, and the mean is unsound if they are the majority.", "By our own rule, a cell is partly crystallised if its cations' strongest Bragg peak is over half a perfect crystal's. Glassy ones have 0.15 to 0.4 of it, and some lie between.", "The hybrid's gaps of these glasses can miss those of real films by about 2 eV either way. Silica's is 9.9 eV against a measured 8.9 (Afanas'ev and Stesmans, 2000).", "The quick quench leaves defects in some films, such as molecules of water, or silicon with under four anions."], "this_stack": {"electron_barrier_ev": 1.235, "hole_barrier_ev": 2.826, "r2scan_gap_at_one_k_point_ev": 1.74}, "mean_of_all_stacks": {"electron_barrier_ev": 1.17, "hole_barrier_ev": 2.893, "percent_with_a_gap": 100.0}, "partly_crystallised": false, "strongest_bragg_peak_of_the_cations": 0.237, "closest_pair_across_without_hydrogen": {"atoms": "Se–O", "angstrom": 3.04}, "hydrogens_on_no_anion": 0, "oxygens_with_two_or_more_hydrogens": 1, "quench_ps": 14.1, "structure_from_learned_potential": {"lattice_angstrom": [[11.424, 0.0, 0.0], [-5.712, 9.894, 0.0], [0.0, 0.0, 25.313]], "sites_fractional": [["W", 0.1733, 0.6627, 0.0749], ["Se", 0.8409, 0.3306, 0.0091], ["Se", 0.8409, 0.3304, 0.1407], ["W", 0.3409, 0.9978, 0.075], ["Se", 0.0071, 0.6639, 0.0094], ["Se", 0.0073, 0.6623, 0.1411], ["W", 0.1747, 0.164, 0.0753], ["Se", 0.8413, 0.8291, 0.0116], ["Se", 0.8405, 0.8305, 0.1414], ["W", 0.3406, 0.4962, 0.0751], ["Se", 0.0076, 0.1632, 0.0095], ["Se", 0.008, 0.1642, 0.1409], ["W", 0.5078, 0.8308, 0.075], ["Se", 0.1746, 0.4968, 0.0092], ["Se", 0.1744, 0.4969, 0.1406], ["W", 0.5075, 0.3302, 0.0751], ["Se", 0.1732, 0.9963, 0.0097], ["Se", 0.175, 0.9979, 0.1412], ["W", 0.6737, 0.6621, 0.0759], ["Se", 0.3409, 0.3299, 0.0093], ["Se", 0.3411, 0.3307, 0.141], ["W", 0.8414, 0.9978, 0.0755], ["Se", 0.5084, 0.6636, 0.0099], ["Se", 0.5066, 0.6634, 0.1406], ["W", 0.6742, 0.1646, 0.0749], ["Se", 0.3412, 0.8304, 0.0093], ["Se", 0.3398, 0.8301, 0.1399], ["W", 0.8404, 0.4966, 0.0751], ["Se", 0.5076, 0.1638, 0.0091], ["Se", 0.5075, 0.1637, 0.1408], ["W", 0.0083, 0.8298, 0.0762], ["Se", 0.674, 0.4969, 0.0093], ["Se", 0.6738, 0.4959, 0.1413], ["W", 0.0076, 0.3306, 0.075], ["Se", 0.6746, 0.9975, 0.0096], ["Se", 0.6747, 0.9984, 0.1402], ["Ti", 0.6285, 0.088, 0.6786], ["O", 0.8019, 0.9274, 0.9107], ["Hf", 0.6606, 0.7767, 0.4022], ["O", 0.9637, 0.4433, 0.5738], ["O", 0.5596, 0.9005, 0.68], ["O", 0.8971, 0.6358, 0.4099], ["O", 0.8925, 0.0938, 0.8253], ["O", 0.9648, 0.753, 0.6413], ["O", 0.6433, 0.2062, 0.5581], ["O", 0.9081, 0.6513, 0.7362], ["Ti", 0.6523, 0.5777, 0.5265], ["Hf", 0.1169, 0.7829, 0.6944], ["Hf", 0.9778, 0.3138, 0.4408], ["O", 0.3522, 0.5336, 0.2634], ["Hf", 0.5462, 0.3824, 0.7944], ["O", 0.9802, 0.6316, 0.8412], ["Hf", 0.3318, 0.3438, 0.595], ["Hf", 0.2771, 0.4725, 0.3345], ["Hf", 0.8312, 0.2449, 0.5773], ["Hf", 0.7612, 0.6778, 0.6756], ["O", 0.6788, 0.9491, 0.4473], ["Hf", 0.416, 0.6242, 0.8231], ["Hf", 0.269, 0.9287, 0.4645], ["O", 0.6049, 0.0933, 0.317], ["O", 0.4447, 0.9476, 0.4326], ["O", 0.6479, 0.0563, 0.85], ["O", 0.2355, 0.5758, 0.8488], ["O", 0.3962, 0.2835, 0.7317], ["Hf", 0.439, 0.4939, 0.709], ["O", 0.3339, 0.3165, 0.3605], ["Hf", 0.9886, 0.09, 0.6436], ["Hf", 0.095, 0.5818, 0.8062], ["Hf", 0.2983, 0.8394, 0.5895], ["Hf", 0.1309, 0.4788, 0.6217], ["O", 0.8534, 0.865, 0.4455], ["O", 0.8256, 0.0612, 0.2767], ["O", 0.111, 0.3161, 0.382], ["O", 0.6088, 0.4119, 0.4579], ["O", 0.638, 0.431, 0.3574], ["O", 0.7006, 0.9089, 0.5419], ["Hf", 0.0356, 0.5913, 0.5121], ["O", 0.3293, 0.3781, 0.4564], ["O", 0.4175, 0.2372, 0.5648], ["Ti", 0.0858, 0.6354, 0.3796], ["Hf", 0.9645, 0.8312, 0.384], ["O", 0.7815, 0.8127, 0.7994], ["Hf", 0.9604, 0.8065, 0.5677], ["O", 0.6549, 0.4305, 0.5505], ["Hf", 0.7821, 0.4374, 0.414], ["Hf", 0.3156, 0.5178, 0.4984], ["O", 0.1423, 0.8272, 0.5365], ["O", 0.7414, 0.7081, 0.5817], ["O", 0.5783, 0.671, 0.6637], ["O", 0.4642, 0.0101, 0.7431], ["O", 0.3569, 0.146, 0.4558], ["O", 0.8433, 0.1606, 0.3866], ["O", 0.6135, 0.6282, 0.4581], ["O", 0.2097, 0.403, 0.5595], ["O", 0.1158, 0.3172, 0.2838], ["Hf", 0.8457, 0.4475, 0.7083], ["Hf", 0.7117, 0.919, 0.84], ["O", 0.0864, 0.7723, 0.3449], ["O", 0.4722, 0.5159, 0.5476], ["Hf", 0.5879, 0.1362, 0.7983], ["O", 0.0467, 0.0523, 0.3574], ["Hf", 0.8354, 0.676, 0.8129], ["O", 0.195, 0.1614, 0.6387], ["Ti", 0.643, 0.9735, 0.2875], ["O", 0.7553, 0.285, 0.6544], ["O", 0.7504, 0.5008, 0.6538], ["Hf", 0.4018, 0.8051, 0.731], ["Hf", 0.4926, 0.4471, 0.4052], ["Hf", 0.5281, 0.8932, 0.5048], ["O", 0.8316, 0.8925, 0.659], ["O", 0.2821, 0.4466, 0.6558], ["O", 0.9987, 0.2639, 0.6218], ["O", 0.6881, 0.3335, 0.7612], ["O", 0.5243, 0.8441, 0.2414], ["O", 0.5198, 0.8184, 0.7964], ["O", 0.7471, 0.0664, 0.6267], ["O", 0.1531, 0.7215, 0.4464], ["O", 0.4854, 0.3999, 0.6451], ["O", 0.0482, 0.1664, 0.463], ["O", 0.1331, 0.484, 0.4723], ["Hf", 0.1959, 0.1755, 0.417], ["Hf", 0.3063, 0.1077, 0.6882], ["O", 0.8894, 0.6471, 0.5214], ["O", 0.0123, 0.1474, 0.7166], ["O", 0.7341, 0.1309, 0.7401], ["O", 0.4038, 0.976, 0.5277], ["O", 0.6517, 0.2209, 0.4358], ["O", 0.6811, 0.5226, 0.8425], ["O", 0.8645, 0.1867, 0.5069], ["Hf", 0.9216, 0.2025, 0.7659], ["O", 0.6133, 0.8875, 0.3506], ["O", 0.127, 0.9645, 0.4323], ["O", 0.2045, 0.7416, 0.7612], ["O", 0.969, 0.4008, 0.7716], ["O", 0.3639, 0.6119, 0.7423], ["O", 0.1682, 0.9572, 0.7293], ["Hf", 0.6495, 0.8482, 0.6189], ["O", 0.0338, 0.5313, 0.6774], ["O", 0.4948, 0.1363, 0.6574], ["O", 0.4744, 0.5946, 0.3714], ["Hf", 0.8717, 0.0092, 0.4947], ["O", 0.2131, 0.5991, 0.3534], ["O", 0.1974, 0.6393, 0.5672], ["O", 0.9448, 0.4396, 0.3791], ["O", 0.4891, 0.2126, 0.8324], ["Hf", 0.6256, 0.0608, 0.3943], ["O", 0.2301, 0.9345, 0.6361], ["O", 0.7861, 0.7758, 0.3507], ["O", 0.9692, 0.9891, 0.5602], ["O", 0.9158, 0.7943, 0.8847], ["O", 0.5624, 0.7256, 0.88], ["O", 0.6388, 0.5567, 0.7367], ["O", 0.2763, 0.7542, 0.6648], ["O", 0.4744, 0.832, 0.5832], ["O", 0.4232, 0.7121, 0.4807], ["O", 0.8851, 0.4225, 0.4763], ["Hf", 0.6024, 0.3227, 0.6179], ["Hf", 0.5318, 0.2387, 0.5007], ["Hf", 0.9706, 0.1616, 0.3303], ["O", 0.4217, 0.4645, 0.7982], ["H", 0.4506, 0.8418, 0.2219], ["H", 0.6475, 0.4493, 0.3202], ["H", 0.4209, 0.6266, 0.2573], ["H", 0.1289, 0.3285, 0.2462], ["H", 0.9491, 0.7587, 0.9116], ["H", 0.8746, 0.8488, 0.8998], ["H", 0.5875, 0.696, 0.9114], ["H", 0.8751, 0.0186, 0.9152]]}, "structure_after_r2scan": {"lattice_angstrom": [[11.424, 0.0, 0.0], [-5.712, 9.894, 0.0], [0.0, 0.0, 25.313]], "sites_fractional": [["W", 0.1753, 0.653, 0.0778], ["Se", 0.8427, 0.321, 0.0119], ["Se", 0.843, 0.3205, 0.1441], ["W", 0.3428, 0.9878, 0.0779], ["Se", 0.0089, 0.6541, 0.0122], ["Se", 0.0096, 0.6531, 0.1445], ["W", 0.1764, 0.154, 0.0782], ["Se", 0.8433, 0.8194, 0.0137], ["Se", 0.843, 0.821, 0.1448], ["W", 0.3426, 0.4869, 0.0783], ["Se", 0.0093, 0.1536, 0.0122], ["Se", 0.0097, 0.1544, 0.1441], ["W", 0.5101, 0.8213, 0.0781], ["Se", 0.1763, 0.487, 0.0119], ["Se", 0.1759, 0.4868, 0.1441], ["W", 0.5094, 0.3204, 0.0783], ["Se", 0.1755, 0.9868, 0.0123], ["Se", 0.177, 0.9881, 0.1445], ["W", 0.6762, 0.6531, 0.0789], ["Se", 0.3431, 0.3206, 0.0122], ["Se", 0.3426, 0.3208, 0.1444], ["W", 0.8428, 0.9874, 0.0783], ["Se", 0.5103, 0.6538, 0.0127], ["Se", 0.5091, 0.6541, 0.1442], ["W", 0.6761, 0.1543, 0.078], ["Se", 0.3428, 0.8206, 0.012], ["Se", 0.3418, 0.8201, 0.1431], ["W", 0.8426, 0.4872, 0.0783], ["Se", 0.5094, 0.1543, 0.0119], ["Se", 0.5094, 0.1536, 0.1442], ["W", 0.0102, 0.8204, 0.079], ["Se", 0.676, 0.4873, 0.0123], ["Se", 0.676, 0.4864, 0.1446], ["W", 0.0095, 0.3208, 0.0779], ["Se", 0.6762, 0.9879, 0.0121], ["Se", 0.6768, 0.9883, 0.1437], ["Ti", 0.6299, 0.0915, 0.6774], ["O", 0.7982, 0.9266, 0.9104], ["Hf", 0.6608, 0.7807, 0.4013], ["O", 0.9656, 0.446, 0.5721], ["O", 0.5588, 0.9026, 0.6793], ["O", 0.8944, 0.6409, 0.4095], ["O", 0.8896, 0.0935, 0.8241], ["O", 0.9654, 0.7565, 0.6392], ["O", 0.6437, 0.2084, 0.5572], ["O", 0.907, 0.6554, 0.7342], ["Ti", 0.6513, 0.5776, 0.5239], ["Hf", 0.1152, 0.785, 0.6934], ["Hf", 0.98, 0.3175, 0.44], ["O", 0.3541, 0.5307, 0.2625], ["Hf", 0.5457, 0.3851, 0.794], ["O", 0.9784, 0.6351, 0.8391], ["Hf", 0.3305, 0.3445, 0.5947], ["Hf", 0.2774, 0.4754, 0.3337], ["Hf", 0.8321, 0.2487, 0.5762], ["Hf", 0.7625, 0.6812, 0.6755], ["O", 0.6804, 0.9536, 0.4467], ["Hf", 0.4146, 0.6269, 0.8219], ["Hf", 0.269, 0.9325, 0.4638], ["O", 0.606, 0.0978, 0.317], ["O", 0.4454, 0.9525, 0.432], ["O", 0.6478, 0.0609, 0.8489], ["O", 0.2336, 0.5765, 0.8469], ["O", 0.3971, 0.2853, 0.7306], ["Hf", 0.4398, 0.497, 0.7081], ["O", 0.3343, 0.3186, 0.3595], ["Hf", 0.989, 0.0928, 0.6422], ["Hf", 0.0927, 0.5835, 0.8054], ["Hf", 0.2989, 0.8431, 0.5886], ["Hf", 0.1319, 0.4824, 0.6207], ["O", 0.8535, 0.8675, 0.4451], ["O", 0.8234, 0.0603, 0.2769], ["O", 0.1125, 0.3194, 0.3814], ["O", 0.6113, 0.4188, 0.4578], ["O", 0.6376, 0.4305, 0.3565], ["O", 0.702, 0.9161, 0.5415], ["Hf", 0.0378, 0.5944, 0.5109], ["O", 0.3296, 0.3808, 0.4549], ["O", 0.417, 0.24, 0.564], ["Ti", 0.0879, 0.6397, 0.3775], ["Hf", 0.9639, 0.8348, 0.3828], ["O", 0.7744, 0.8132, 0.7974], ["Hf", 0.9568, 0.8074, 0.5657], ["O", 0.6556, 0.4312, 0.5496], ["Hf", 0.7848, 0.4436, 0.4132], ["Hf", 0.3183, 0.5209, 0.4972], ["O", 0.1427, 0.8313, 0.5356], ["O", 0.7415, 0.7121, 0.5774], ["O", 0.5805, 0.6722, 0.6615], ["O", 0.4593, 0.0131, 0.742], ["O", 0.3573, 0.1499, 0.4555], ["O", 0.8448, 0.1657, 0.3862], ["O", 0.6114, 0.6304, 0.4565], ["O", 0.2124, 0.4085, 0.5587], ["O", 0.1131, 0.3235, 0.2833], ["Hf", 0.8451, 0.4502, 0.7076], ["Hf", 0.7083, 0.921, 0.8398], ["O", 0.0837, 0.7743, 0.3429], ["O", 0.4728, 0.5159, 0.5461], ["Hf", 0.585, 0.1385, 0.7974], ["O", 0.0456, 0.0565, 0.3562], ["Hf", 0.8331, 0.6802, 0.812], ["O", 0.1945, 0.1634, 0.6385], ["Ti", 0.6406, 0.9757, 0.2874], ["O", 0.7565, 0.2895, 0.6534], ["O", 0.75, 0.5047, 0.6528], ["Hf", 0.4005, 0.8092, 0.7304], ["Hf", 0.4933, 0.4496, 0.4036], ["Hf", 0.5293, 0.8982, 0.5042], ["O", 0.8316, 0.8946, 0.6568], ["O", 0.2809, 0.4484, 0.6555], ["O", 0.9994, 0.2667, 0.6203], ["O", 0.6855, 0.3349, 0.7599], ["O", 0.5142, 0.8433, 0.2442], ["O", 0.5158, 0.8227, 0.7962], ["O", 0.7471, 0.0701, 0.6262], ["O", 0.1533, 0.7248, 0.4447], ["O", 0.4847, 0.402, 0.6443], ["O", 0.0485, 0.1695, 0.4619], ["O", 0.136, 0.4877, 0.4714], ["Hf", 0.1961, 0.1788, 0.4155], ["Hf", 0.3066, 0.1083, 0.6882], ["O", 0.8909, 0.6475, 0.5201], ["O", 0.008, 0.1479, 0.7153], ["O", 0.7331, 0.1332, 0.7394], ["O", 0.4042, 0.9791, 0.527], ["O", 0.6519, 0.2253, 0.4356], ["O", 0.6806, 0.526, 0.8416], ["O", 0.8655, 0.1913, 0.506], ["Hf", 0.9207, 0.2043, 0.7656], ["O", 0.6124, 0.8919, 0.351], ["O", 0.1282, 0.9678, 0.4303], ["O", 0.2021, 0.7413, 0.7597], ["O", 0.9659, 0.4031, 0.7702], ["O", 0.3694, 0.6184, 0.7406], ["O", 0.1664, 0.9588, 0.7288], ["Hf", 0.6488, 0.851, 0.6179], ["O", 0.0321, 0.5326, 0.6762], ["O", 0.4966, 0.1388, 0.656], ["O", 0.4734, 0.5968, 0.3707], ["Hf", 0.8721, 0.0132, 0.4937], ["O", 0.2158, 0.6051, 0.3514], ["O", 0.1984, 0.6433, 0.5663], ["O", 0.9468, 0.4458, 0.3779], ["O", 0.4881, 0.2157, 0.8321], ["Hf", 0.6269, 0.0656, 0.3938], ["O", 0.2328, 0.9386, 0.6361], ["O", 0.7857, 0.781, 0.3497], ["O", 0.9698, 0.9929, 0.5588], ["O", 0.9129, 0.7986, 0.8826], ["O", 0.5597, 0.7272, 0.8791], ["O", 0.6394, 0.5583, 0.7356], ["O", 0.2751, 0.7556, 0.6637], ["O", 0.4744, 0.8351, 0.5824], ["O", 0.4254, 0.7167, 0.4806], ["O", 0.8871, 0.4264, 0.4749], ["Hf", 0.6027, 0.327, 0.6173], ["Hf", 0.5338, 0.2431, 0.5], ["Hf", 0.9698, 0.1657, 0.3288], ["O", 0.4214, 0.4677, 0.7965], ["H", 0.4211, 0.8195, 0.2404], ["H", 0.6382, 0.4319, 0.3186], ["H", 0.4291, 0.6201, 0.2555], ["H", 0.1271, 0.3372, 0.2458], ["H", 0.9547, 0.7684, 0.9082], ["H", 0.8714, 0.8523, 0.8989], ["H", 0.5834, 0.7004, 0.9116], ["H", 0.8696, 0.0179, 0.9173]]}, "definitions": "The barrier for holes is the channel's valence edge less the insulator's, and that for electrons is the insulator's conduction edge less the channel's. By our own rule, the glass's valence edge passes over one filled level for every 20 anions, which in oxides usually puts it 0.2 to 0.7 eV under the highest, and with nitrogen can put it further. Its conduction edge passes over up to as many empty levels that are spread over fewer than ten atoms.", "run_times": ["r²SCAN and HSE06 on the channel in our DFT code, 2 runs (3 to 12 atoms): 24 to 45 s each on 16 vCPUs (AMD EPYC, Intel Xeon).", "melt, quench and vibrations of the glass with PET-MAD, 6 runs (99 atoms): 1,401 to 1,451 s each on 4 vCPUs (AMD EPYC).", "r²SCAN relaxation of the glass in our DFT code, 6 runs (99 atoms): 182 to 562 s each on 16 vCPUs (AMD EPYC).", "levels of the glass in our DFT code, once with HSE06 and twice with dielectric-dependent PBE0, 6 runs (99 atoms): 435 to 839 s each on 16 vCPUs (AMD EPYC, Intel Xeon).", "melt and quench of the film with PET-MAD, 16 runs (132 atoms): 1,565 to 3,953 s each on 4 vCPUs (AMD EPYC).", "relaxation of the sheet on the film with PET-MAD and D3, 16 runs (168 atoms): 408 to 950 s each on 4 vCPUs (AMD EPYC).", "r²SCAN+rVV10 relaxation of the stack in our DFT code, 16 runs (168 atoms): 95 to 374 s each on 16 vCPUs (AMD EPYC, Intel Xeon)."]}